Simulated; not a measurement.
{"formula": "Zn4P6ON12", "space_group": "I-43m", "property": "Seebeck coefficient against doping and temperature", "of": {"carriers": "electrons"}, "method": {"name": "Boltzmann equation at a constant relaxation time, on r²SCAN's bands with spin–orbit coupling", "program": "The DFT code and BoltzTraP2 26.3.1"}, "notes": ["BoltzTraP2 interpolated the bands from 66 k-points that symmetry leaves distinct, and misses further points near the edges by about 2 meV.", "Each mass is that of one parabolic band with as many electrons and the same conductivity or Seebeck coefficient.", "While one sign of carrier conducts, the coefficient depends on how the relaxation time changes with energy, and not on its length. The second set of values has scattering in proportion to the density of states, which in doped crystals missed measurements by more, nearly always falling short, and sometimes had the wrong sign.", "The highest power factor is sought among the dopings of 10¹⁷ to 10²¹ per cm³ that give the coefficient the carriers' own sign, and leave the Fermi level within 0.5 eV of the gap.", "Doping only moves the Fermi level in the static crystal's bands, which is crude at 10²¹ per cm³. Phonon drag and polarons are left out, and whether the crystal can be so doped or so heated isn't calculated.", "The remaining notes are on the crystal's structure and ground state.", "The gap in r²SCAN is typically 20 to 30% too narrow, by our tests."], "caution": "Some of these results are doubtful; see the notes after them.", "structure": {"cell": {"a": 8.023}, "sites": [["Zn", "8c", 0.1483, 0.1483, 0.1483], ["P", "12d", 0.25, 0.5, 0], ["O", "2a", 0, 0, 0], ["N", "24g", 0.1374, 0.1374, 0.4015]], "relaxed_in": "r²SCAN", "starting_structure": "a calculated one from the Materials Project"}, "values": {"net_doping_per_cm3": [1e+18, 1e+19, 1e+20, 1e+21], "seebeck_coefficient_microvolt_per_K": {"300 K": [-567, -370, -185, -50], "600 K": [-656, -458, -263, -84], "900 K": [-697, -499, -301, -106]}, "seebeck_coefficient_with_scattering_by_density_of_states_microvolt_per_K": {"300 K": [-488, -294, -124, 4], "600 K": [-590, -392, -199, -24], "900 K": [-642, -444, -247, -55]}, "conductivity_over_relaxation_time_1e18_per_ohm_m_s": {"300 K": [0.028, 0.28, 2.7, 18], "600 K": [0.021, 0.2, 2.0, 13], "900 K": [0.014, 0.14, 1.4, 9.9]}, "fermi_level_above_the_conduction_band_bottom_eV": {"300 K": [-0.1, -0.04, 0.03, 0.16], "600 K": [-0.27, -0.15, -0.03, 0.13], "900 K": [-0.48, -0.3, -0.11, 0.1]}, "conductivity_mass_in_electron_masses": {"300 K": [0.99, 1.0, 1.1, 1.6], "600 K": [1.4, 1.4, 1.4, 2.1], "900 K": [2.0, 2.0, 2.1, 2.8]}, "seebeck_mass_in_electron_masses": {"300 K": [1.8, 1.8, 1.8, 1.7], "600 K": [1.8, 1.8, 1.8, 1.5], "900 K": [1.6, 1.6, 1.6, 1.3]}, "highest_power_factor_over_relaxation_time_1e10_W_per_m_K2_s": {"300 K": 9.6, "600 K": 16, "900 K": 17}, "doping_at_that_power_factor_per_cm3": {"300 K": 2e+20, "600 K": 3e+20, "900 K": 4e+20}, "seebeck_coefficient_at_that_power_factor_microvolt_per_K": {"300 K": -147, "600 K": -180, "900 K": -194}, "gap_of_these_bands_eV": 3.52}, "ground_state": {"method": "r²SCAN", "program": "dft", "energy_above_hull_meV_per_atom": 0, "magnetic_order": "none"}, "notes_on_the_results": {"notes": ["The bands have a gap of 3.52 eV, against a gap of 3.52 eV without spin–orbit coupling.", "Within 0.3 eV of their bottom, the conduction bands have minima at Γ (one valley) and at P (2 valleys, 0.01 eV higher). Valleys with a barrier of under 15 meV between them count as one."], "on_the_method": {"known_error": "In our only tests with gaps over 1 eV in r²SCAN, on three oxides and TiCoSb, whose gaps reach 2.2 eV, it fell short of all 14 measured coefficients, typically by a third."}}, "run_times": {"this_property": ["r²SCAN+SOC single point with band energies, 2 runs (23 atoms, 32 k-points): 21 s (bands at 16 k-points) and 69 s (bands at 86 k-points) on 16 vCPUs (AMD EPYC).", "BoltzTraP2, band interpolation and Boltzmann transport (23 atoms, 20 bands, 66 irreducible k-points): 9 s on 4 vCPUs (AMD EPYC).", "BoltzTraP2, band interpolation and search for valleys (23 atoms, 20 bands, 66 irreducible k-points): 2 s on 4 vCPUs (AMD EPYC).", "Together these used 25 vCPU-minutes."]}}